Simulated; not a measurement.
{"formula": "Y2VO5", "space_group": "P2_12_12_1", "property": "relaxed structure and formation energy", "method": {"name": "r²SCAN+U (U = 1 eV on V)", "program": "dft", "known_error": "On oxides and halides with a U in our tests, it missed measured formation enthalpies by 0.03 eV per atom and volumes by 1% on average. Its competing phases and elements may have used any of our builds. Put on one zero, their energies agreed within 0.13 meV per atom in nine of ten, but about one magnetic run in fifty ended in another state."}, "notes": ["A learned potential took the relaxation's first steps, and DFT finished it. No distortion of lower symmetry was looked for, except any that an order of spins or orbitals brings, so the crystal may be unstable against one.", "The hull is built from a list of measured and predicted phases of these elements, in the same method. Most of those were relaxed by a learned potential and then loosely by DFT, which in a few left the potential's cell as it was.", "The energies of the metals with a U, and of O₂, F₂ and Cl₂, each have a shift that is fitted to measured formation enthalpies.", "A label such as Y1 counts that element's sites, in the structure's order.", "The formation energy is relative to hcp Y (ferromagnetic in r²SCAN, unlike the real metal; the moments lower that metal by about 40 meV per Y atom), V's fitted energy and O₂'s fitted energy.", "In our tests on six oxides and oxyhalides of Ti or V with one d electron, the gap in r²SCAN with a U was 0.1 to 0.7 eV too narrow in three, but about 0.8 too wide in the three whose measured gaps are only 0.1 to 0.2 eV.", "r²SCAN+U can choose the wrong magnetic order, or give one to a crystal that really has none.", "A U can give moments to a compound with one d electron that really has none, as it does the metal SrVO₃, and VO₂, whose ions really pair.", "With a U, an order of the d orbitals can distort a crystal far more than it really does."], "caution": "Some of these results are doubtful; see the notes after them.", "structure": {"cell": {"a": 3.552, "b": 7.454, "c": 15.397}, "sites": [["Y", "4a", 0.0008, 0.1096, 0.2592], ["Y", "4a", 0.0013, 0.122, 0.9217], ["V", "4a", 0.0267, 0.1243, 0.5787], ["O", "4a", 0.0004, 0.8479, 0.8499], ["O", "4a", 0.001, 0.3439, 0.1721], ["O", "4a", 0.0015, 0.4002, 0.9887], ["O", "4a", 0.0017, 0.493, 0.8241], ["O", "4a", 0.0031, 0.8397, 0.0443]], "relaxed_in": "r²SCAN+U (U = 1 eV on V)", "before_relaxation": {"source": "a calculated one from the Alexandria database", "space_group": "Pnma", "cell": {"a": 7.44, "b": 3.61, "c": 15.636}, "sites": [["Y", "4c", 0.0953, 0.25, 0.0877], ["Y", "4c", 0.1387, 0.25, 0.7366], ["V", "4c", 0.1246, 0.25, 0.4256], ["O", "4c", 0.2826, 0.25, 0.3314], ["O", "4c", 0.3456, 0.25, 0.499], ["O", "4c", 0.4018, 0.25, 0.1497], ["O", "4c", 0.4066, 0.25, 0.6774], ["O", "4c", 0.4149, 0.25, 0.9515]]}}, "values": {"formation_energy_eV_per_atom": -3.42, "energy_above_hull_meV_per_atom": 52, "band_gap_eV": 1.15, "gap_is_direct": false, "least_direct_gap_eV": 1.32, "density_g_per_cm3": 5.03, "volume_Å3_per_atom": 12.74, "magnetic_order": "ferromagnetic", "kind_of_order_is_decided_in_this_method": false, "net_moment_μB_per_formula_unit": 1.0, "dimensions_of_bonding": 3, "is_polar": false, "nearest_neighbours_Å": {"V–O": 1.77, "Y–O": 2.2}, "neighbours": {"Y1": "6 O at 2.20 to 2.32 Å [YO₆ octahedron, angles 78 to 105°]", "Y2": "7 O (6 at 2.25 to 2.32 and 1 at 2.83 Å) [1 more O at 3.15 Å]", "V": "6 O (5 at 1.77 to 2.00 and 1 at 2.49 Å) [VO₆ octahedron, uneven bonds, angles 71 to 113°]", "O1 and O3": "1 V at 1.97 to 2.00 Å and 3 Y at 2.25 to 2.32 Å", "O2": "4 Y (1 at 2.20, 1 at 2.25 and 2 at 2.30 Å)", "O4": "1 V at 1.79 Å and 2 Y at 2.32 Å", "O5": "3 V (1 at 1.77, 1 at 1.97 and 1 at 2.49 Å, the nearest two 143° apart) and 1 Y at 2.83 Å"}, "shortest_distances_of_other_pairs_Å": {"Y–V": 3.47, "Y–Y": 3.52, "V–V": 3.54}, "lowest_mixture_of_other_formulas": [{"formula": "YVO4", "space_group": "I4_1/amd", "share_of_atoms": 0.375, "formation_energy_eV_per_atom": -3.222, "structure_is_from": "the Materials Project"}, {"formula": "Y2O3", "space_group": "Ia-3", "share_of_atoms": 0.312, "formation_energy_eV_per_atom": -3.96, "structure_is_from": "the Materials Project"}, {"formula": "YVO3", "space_group": "Pnma", "share_of_atoms": 0.312, "formation_energy_eV_per_atom": -3.285}], "energy_above_that_mixture_meV_per_atom": 52}, "notes_on_the_results": {"notes": ["The crystal's relaxation began in space group Pnma with 32 atoms in the primitive cell, and didn't keep that symmetry.", "Through its 6 O, Y1 shares edges with 4 Y, and corners with 4 Y (Y–O–Y 114 to 118°) and 4 V. Through its 7 O, Y2 shares edges with 6 Y and 3 V, and corners with 2 Y and 1 V. Through its 6 O, V shares edges with 3 Y and 2 V, and corners with 5 Y and 2 V (V–O–V 143°).", "Another structure of this formula, one from the Materials Project in space group C2/c, lies 16 meV per atom above the crystal.", "The magnetic order is undecided, since the lowest states are too close to rank with confidence.", "The gap depends on the order: in r²SCAN+U and on the same k-points, another state, with opposed spins and no net moment, has a gap that is 0.06 eV wider.", "Occupations of the d shells' natural orbitals, out of 1 for each spin, with U = 1 eV on V: V, majority 0.97, 0.33, 0.32, 0.24, 0.23 and minority 0.30, 0.28, 0.20, 0.18, 0.12.", "The electrons with a U may settle in several states, and this is the lowest that a search found in this cell. The orbitals with a U have less symmetry than the starting structure, and the atoms were free to follow.", "The band gap is indirect, from the zone-boundary point k = (0.5, 0.5, 0) to a point near k = (0, 0.25, 0). Both edges of the gap belong to the majority spin. The least direct gap within one spin lies at a point near k = (0.38, 0.5, 0). Here k is in the reciprocal axes of the conventional cell."]}, "run_times": {"relaxation_and_ground_state": ["The learned potential PET-OMat, first guess at the structure, which DFT may not use (32 atoms): 8 s on 4 vCPUs (Intel Xeon).", "r²SCAN+U single point, 8 runs (32 atoms): from 29 s (30 k-points, light settings) to 2.0 min (30 k-points, spin-polarised) on 4 vCPUs (AMD EPYC), summing to 8.4 min.", "r²SCAN+U single point, 16 runs (spin-polarised): from 23 s (32 atoms, 30 k-points, light settings) to 3.0 min (64 atoms, 48 k-points) on 16 vCPUs (AMD EPYC), summing to 17 min.", "r²SCAN+U search for the lowest filling of the orbitals, 3 runs (32 atoms, 8 k-points, spin-polarised, light settings): 29 s to 9.6 min each on 4 vCPUs (AMD EPYC), summing to 11 min.", "r²SCAN+U relaxation, 2 runs (32 atoms, spin-polarised): 27 s (30 k-points, 2 steps) and 2.5 min (60 k-points, 12 steps) on 16 vCPUs (AMD EPYC).", "r²SCAN+U single point with band energies, 2 runs (32 atoms, 96 k-points, spin-polarised): 64 s (bands at 23 k-points) and 76 s (bands at 39 k-points) on 16 vCPUs (AMD EPYC).", "Together these used 7.2 vCPU-hours."]}}